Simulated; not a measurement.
{"formula": "Na3SbSe3", "space_group": "P2_13", "property": "lattice thermal conductivity", "of": {"temperature_K": 600}, "method": {"name": "the phonons' Boltzmann equation with three-phonon, four-phonon and isotope scattering, and wave-like tunnelling between branches, on forces from r²SCAN+rVV10", "program": "The DFT code, phono3py 4.13 and FourPhonon 1.3, with our own scripts for the force constants", "known_error": "In our tests near 300 K, some in PBEsol, crystals that were too anharmonic for this method or had imaginary modes came out at 0.3 to 4 times the measured value."}, "notes": ["The crystal is taken as perfectly ordered, and any mixing of its elements on one kind of site, as in a solid solution, would usually lower the conductivity, and greatly if their masses differ widely.", "Wavevectors q are in the reciprocal axes of the conventional cell.", "The values leave out spin–orbit coupling.", "The remaining notes are on the crystal's structure and ground state.", "The gap in r²SCAN+rVV10 is typically 20 to 30% too narrow, by our tests."], "caution": "Some of these results are doubtful; see the notes after them.", "values": {"conductivity_W_per_m_K": null}, "structure": {"cell": {"a": 8.923}, "sites": [["Na", "4a", 0.0822, 0.0822, 0.0822], ["Na", "4a", 0.3137, 0.3137, 0.3137], ["Na", "4a", 0.8231, 0.8231, 0.8231], ["Sb", "4a", 0.5364, 0.5364, 0.5364], ["Se", "12b", 0.0015, 0.7396, 0.1138]], "relaxed_in": "r²SCAN+rVV10", "starting_structure": "a calculated one from the Materials Project"}, "ground_state": {"method": "r²SCAN+rVV10", "program": "dft", "energy_above_hull_meV_per_atom": 0, "magnetic_order": "none"}, "notes_on_the_results": {"notes": ["The conductivity isn't settled, since in displacements as large as thermal motion's at 600 K the cubic forces are 34.5% of the harmonic ones, and we trust force constants of the lattice at rest only up to 30%. The fitted force constants give no imaginary phonon.", "Its phonons' widths are on average 18.6% of their frequencies, counting none as over 100%, where we trust this perturbation theory only up to 8%. Without four-phonon scattering, whose calculated rates are unsure once they are so high, the mean width would be 8.6%. The solution itself came to 0.36 W/(m K), as a mean over directions. That and the figures below may be far off, and count as no values. In our tests, crystals that were too anharmonic mostly came out at 0.4 to 0.9 times their measured conductivities, but CuI at 4 times. The force constants were fitted to the forces in 50 randomly displaced supercells, with Born charges found by perturbation theory with r²SCAN.", "The heat capacity is 1.62 MJ/(m³ K). In displacements as large as classical thermal motion's, the cubic forces are 35% of the harmonic ones. The strongest bonds set that figure, which says little of a loosely held atom. Over all the modes, most of which carry little heat, the phonons' widths are on average 18.6% of their frequencies, and would be 8.6% without four-phonon scattering. Four-phonon collisions make 18% of the scattering of those that carry the heat.", "Half of the heat is carried by phonons below 27 cm⁻¹, and nine tenths below 50, in a spectrum that reaches 236 and whose widest gap runs from 190 to 202. Half is carried by free paths of over 5.3 nm, in modes that hold 0.58% of the heat capacity. Half is carried by phonons that are faster than 1.7 km/s, and half by those that live longer than 2.7 ps. These medians follow whichever modes still carry the heat, so more scattering can raise them.", "By frequency, 32% of the heat is carried below 20 cm⁻¹, and from there, in steps of 10 cm⁻¹, the shares are 25, 29, 5, 2, 1, 1, 1 and 2%, with 4% above 100. By branch, counted from the lowest at each wavevector, the first 6 carry 28, 29, 27, 3, 2 and 0%, and the other 78 together 10%.", "These are the 8 modes with the largest shares of the heat on this mesh of 125 wavevectors, each with its number of equivalent wavevectors, its frequency, speed and lifetime, and their joint share: branch 3 at q = (1/5, 1/5, 0), ×12, 33 cm⁻¹, 2.8 km/s, 2.8 ps, 11.2%; branch 2 at q = (1/5, 0, 0), ×6, 13 cm⁻¹, 1.7 km/s, 12 ps, 11.1%; branch 1 at q = (1/5, 0, 0), ×6, 13 cm⁻¹, 1.8 km/s, 10 ps, 10.1%; branch 3 at q = (1/5, 0, 0), ×6, 24 cm⁻¹, 3.0 km/s, 3.4 ps, 8.9%; branch 1 at q = (1/5, 1/5, 0), ×12, 18 cm⁻¹, 1.7 km/s, 3.6 ps, 5.4%; branch 2 at q = (1/5, 1/5, 0), ×12, 19 cm⁻¹, 1.7 km/s, 3.1 ps, 4.8%; branch 3 at q = (1/5, 1/5, 1/5), ×8, 39 cm⁻¹, 2.5 km/s, 2.0 ps, 4.0%; branch 2 at q = (2/5, 1/5, 1/5), ×24, 32 cm⁻¹, 1.5 km/s, 1.5 ps, 2.6%. The modes nearest Γ also stand for the longer waves that the mesh misses, so their shares, and those of the lowest frequencies, depend on the mesh. The four-phonon rates are sampled at random, so the lifetime and share of a mode that is scattered mostly that way can be far off.", "It would be 11% higher without four-phonon scattering, the same with one isotope of each element, and the same by relaxation times, which treat every collision as resisting the flow. Tunnelling between modes gives 53% of it, or 0.19 W/(m K), which is left out of the shares of the heat above. Our own correction for the longest sound waves, which phono3py's mesh samples poorly, gives 11% of the conductivity. In grains of 100 nm, whose walls scatter every phonon, it is 0.35 W/(m K), or 97% as much. That includes 0.19 W/(m K) of tunnelling, which was calculated again with the walls' scattering added to the modes' widths. Of the heat in those grains, tunnelling aside, half is carried below 29 cm⁻¹ and nine tenths below 54, and the lowest three branches carry 82%. Tunnelling isn't calculated again for the mean values without four-phonon scattering and with one isotope of each element, but is held at 0.19 W/(m K).", "By the fitted force constants, the lowest optical mode at Γ is 49 cm⁻¹, with 57% of its kinetic energy on Se and 37% on Sb; and the lowest mode of the waves that double the cell, at X, is 31 cm⁻¹, moving the atoms mostly across the wavevector, with 56% of its kinetic energy on Se, 29% on Sb and 15% on Na. Under 40 cm⁻¹ the fit can be off by tens of cm⁻¹, and can hide a weak instability. A mode can be low because its atoms are heavy, so these shares needn't show which atom is held most loosely.", "At 600 K its phonons are strongly damped. Heat then also shifts their frequencies, which is left out, and can change the value by a third or more.", "A separate calculation of its harmonic spectrum, by frozen waves, found no imaginary mode at its own wavevectors."]}, "run_times": {"this_property": ["Drawing of randomly displaced supercells: 2 s on 4 vCPUs (AMD EPYC).", "r²SCAN+rVV10 single point, 54 runs: from 11 s (112 atoms, 2 k-points) to 96 s (84 atoms, 12 k-points) on 16 vCPUs, summing to 32 min.", "r²SCAN DFPT permittivity and Born charges with their ground state (28 atoms, 3×3×3 k-mesh, further k-points of its own for the field's response): 31 s on 16 vCPUs (Intel Xeon).", "phono3py and FourPhonon, phonon Boltzmann transport with three-phonon scattering and randomly sampled four-phonon processes, after a fit of force constants to given forces (28 atoms, 125 three-phonon q-points): 2.8 min on 16 vCPUs (AMD EPYC).", "Together these used 9.5 vCPU-hours."]}}